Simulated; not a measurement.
{"formula": "TlSbH2F8", "space_group": "C2/m", "property": "Bader charges", "method": {"name": "r²SCAN+rVV10, with Bader's analysis of the density", "program": "our DFT code", "known_error": "In our tests on over 100 crystals, our DFT code's and VASP's mean charges of an element differed by 0.01 e in the median, and by about 0.3 e at most, in perchlorates, where our DFT code's match a calculation with all the electrons."}, "notes": ["Sites are numbered by element in the order of the structure's list, and are given only where an element's atoms differ by 0.05 e or more.", "A Bader charge is not an oxidation state: in a salt it's usually smaller, and in an alloy it also counts how the atoms share the space.", "Our own script averages the atoms' charges, and gives any maximum of the density on a bond between two like atoms of a non-metal or metalloid to those atoms.", "The values leave out spin–orbit coupling.", "The remaining notes are on the crystal's structure and ground state.", "Without spin–orbit coupling, the gap in r²SCAN+rVV10 of a halide of Tl or Pb is typically about 10% too narrow."], "caution": "The crystal's structure or ground state is in some doubt; see the notes after the results.", "structure": {"cell": {"a": 8.322, "b": 5.456, "c": 7.797, "beta": 101.18}, "sites": [["Tl", "2a", 0, 0, 0], ["Sb", "2c", 0, 0, 0.5], ["H", "4i", 0.3268, 0, 0.7628], ["F", "4i", 0.2323, 0, 0.5392], ["F", "4i", 0.3272, 0, 0.8842], ["F", "8j", 0.0102, 0.2399, 0.6773]], "relaxed_in": "r²SCAN+rVV10", "starting_structure": "a calculated one from the Alexandria database"}, "values": {"mean_charges_e": {"Tl": 0.94, "Sb": 3.4, "H": 0.75, "F": -0.73}, "charges_of_unlike_sites_e": {"F1": -0.72, "F2": -0.77, "F3": -0.72}, "mean_basin_volumes_Å3": {"Tl": 30.6, "Sb": 8.1, "H": 1.1, "F": 15.7}}, "ground_state": {"method": "r²SCAN+rVV10", "program": "our DFT code", "energy_above_hull_meV_per_atom": 43, "magnetic_order": "none"}, "notes_on_the_results": {"notes": ["The basins leave out 4% of the cell, where the density is under 0.001 electrons per bohr³.", "The remaining notes are on the crystal's structure and ground state.", "The crystal's relaxation began in space group P-1 with 12 atoms in the primitive cell, and ended within 0.03 Å of the higher symmetry of space group C2/m.", "The crystal's strongest bonds, judged by their lengths, formed layers before its relaxation, and now form a three-dimensional network."]}, "run_times": {"this_property": ["Our DFT code, r²SCAN+rVV10 single point with Bader charges (12 atoms, 256 k-points): 14 s on 16 vCPUs (Intel Xeon)."]}}